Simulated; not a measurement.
{"formula": "BaTi4Se8", "space_group": "R-3m", "property": "relaxed structure and formation energy", "method": {"name": "r²SCAN+rVV10", "program": "dft", "known_error": "On compounds with a large volume per atom in our tests, it missed measured formation enthalpies by 0.06 eV per atom and volumes by 1.7% on average. Its competing phases and elements may have used any of our builds. Put on one zero, their energies agreed within 0.13 meV per atom in nine of ten, but about one magnetic run in fifty ended in another state."}, "notes": ["A learned potential took the relaxation's first steps, and DFT finished it. No distortion of lower symmetry was looked for, except any that an order of spins or orbitals brings, so the crystal may be unstable against one.", "The hull is built from a list of measured and predicted phases of these elements, in the same method. Most of those were relaxed by a learned potential and then loosely by DFT, which in a few left the potential's cell as it was.", "In our tests the cohesive energies of 22 transition metals missed by 0.4 eV per atom on average, and a compound carries its elements' errors in proportion.", "The states at the Fermi level are averaged over about 0.1 eV.", "A label such as Ti1 counts that element's sites, in the structure's order.", "The formation energy is relative to bcc Ba, ω-Ti (lower in r²SCAN+rVV10 than its usual form) and trigonal Se.", "Our list of phases has no other structure of this formula, so none was compared.", "Without a U, r²SCAN+rVV10 can turn an insulating sulfide or selenide with moments into a metal, as r²SCAN did GaV₄S₈ in our tests, though most such metals had no gap in HSE06 either."], "caution": "Some of these results are doubtful; see the notes after them.", "structure": {"cell": {"a": 7.211, "c": 23.406}, "sites": [["Ba", "3a", 0, 0, 0], ["Ti", "3b", 0, 0, 0.5], ["Ti", "9d", 0.5, 0, 0.5], ["Se", "6c", 0, 0, 0.2311], ["Se", "18h", 0.1641, 0.8359, 0.5646]], "relaxed_in": "r²SCAN+rVV10", "before_relaxation": {"source": "a calculated one from the Alexandria database", "space_group": "R-3m", "cell": {"a": 7.198, "c": 24.005}, "sites": [["Ba", "3a", 0, 0, 0], ["Ti", "3b", 0, 0, 0.5], ["Ti", "9d", 0.5, 0, 0.5], ["Se", "6c", 0, 0, 0.2303], ["Se", "18h", 0.1642, 0.8358, 0.5642]]}}, "values": {"formation_energy_eV_per_atom": -1.494, "energy_above_hull_meV_per_atom": 22, "cohesive_energy_eV_per_atom": 4.84, "band_gap_eV": 0.0, "states_at_fermi_level_per_eV_per_atom": 0.55, "unenhanced_sommerfeld_coefficient_mJ_per_K2_per_mol_of_atoms": 1.3, "density_g_per_cm3": 4.54, "volume_Å3_per_atom": 27.03, "magnetic_order": "ferromagnetic", "kind_of_order_is_decided_in_this_method": false, "net_moment_μB_per_formula_unit": 1.92, "dimensions_of_bonding": 3, "is_polar": false, "nearest_neighbours_Å": {"Ti–Se": 2.55, "Ba–Se": 3.19}, "neighbours": {"Ba": "6 Se at 3.19 Å", "Ti1": "6 Se at 2.55 Å [TiSe₆ octahedron]", "Ti2": "6 Se (2 at 2.57 and 4 at 2.59 Å) [TiSe₆ octahedron]", "Se1": "3 Ti at 2.57 Å", "Se2": "3 Ti (1 at 2.55 and 2 at 2.59 Å) and 1 Ba at 3.19 Å"}, "shortest_distances_of_other_pairs_Å": {"Ti–Ti": 3.61}, "lowest_mixture_of_other_formulas": [{"formula": "Ti5Se8", "space_group": "C2/m", "share_of_atoms": 0.375, "formation_energy_eV_per_atom": -1.369, "structure_is_by_analogy": true}, {"formula": "Ti13Se24", "space_group": "P-1", "share_of_atoms": 0.356, "formation_energy_eV_per_atom": -1.328, "structure_is_by_analogy": true}, {"formula": "Ba2TiSe4", "space_group": "P2_1/m", "share_of_atoms": 0.269, "formation_energy_eV_per_atom": -1.971, "structure_is_from": "Alexandria"}], "energy_above_that_mixture_meV_per_atom": 22}, "notes_on_the_results": {"notes": ["Another state ties with parallel spins, which are shown by convention.", "Through its 6 Se, Ba shares edges with 6 Ti, and corners with 6 Ti. Through its 6 Se, Ti1 shares edges with 6 Ti, and corners with 6 Ba. Through its 6 Se, Ti2 shares edges with 2 Ba and 6 Ti.", "The relaxed crystal is itself among the listed phases, one from Alexandria.", "The magnetic order is undecided, since the lowest states are too close to rank with confidence. DFT often gives a metal weak moments that the real one lacks, so this one's may not be real."]}, "run_times": {"relaxation_and_ground_state": ["The learned potential PET-MAD, first guess at the structure, which DFT may not use (13 atoms): 16 s on 4 vCPUs (AMD EPYC).", "r²SCAN+rVV10 single point, 3 runs (13 atoms, spin-polarised): from 10 s (25 k-points) to 74 s (245 k-points) on 4 vCPUs (Intel Xeon), summing to 2.4 min.", "r²SCAN+rVV10 single point, 13 runs: from 8 s (13 atoms, 196 k-points, light settings) to 63 s (26 atoms, 100 k-points, spin-polarised, light settings) on 16 vCPUs (AMD EPYC), summing to 6.5 min.", "r²SCAN+rVV10 relaxation (13 atoms, 100 k-points, spin-polarised, 6 steps): 53 s on 4 vCPUs (Intel Xeon 6975P-C).", "r²SCAN+rVV10 relaxation, 2 runs: 13 s (13 atoms, 100 k-points, 4 steps) and 24 s (26 atoms, 50 k-points, spin-polarised, 2 steps) on 16 vCPUs (AMD EPYC).", "r²SCAN+rVV10 single point with band energies, 2 runs (13 atoms, 400 k-points, spin-polarised): 91 s (bands at 13 k-points) and 2.9 min (bands at 90 k-points) on 4 vCPUs (Intel Xeon).", "Together these used 2.4 vCPU-hours."]}}